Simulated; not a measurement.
{"formula": "LaOS", "space_group": "Cmce", "property": "vacancy", "of": {"defect": "La vacancy", "charge": 0}, "method": {"name": "r²SCAN supercell, relaxed in a fixed cell", "program": "dft", "known_error": "In 25 pure metals the vacancy's energy was 0.3 eV from the measured one on average and up to 1.1 eV off, and five vacancies other than O's in compounds with a gap were 0.2 to 1.1 eV too low; no alloy or metallic compound was checked, and of magnetic compounds only two oxides, whose O vacancies were 0.3 and 0.9 eV too high."}, "notes": ["It is in a supercell of 72 atoms that repeats every 11.9 Å.", "In the compound the chemical potential of La is at most its element's, and wherever it is lower, the vacancy costs less by as much.", "Only the neutral defect was calculated, though in a crystal with a gap a charged one may cost less.", "The remaining notes are on the crystal's structure and ground state.", "The gap in r²SCAN is typically 20 to 30% too narrow, by our tests."], "caution": "Some of these results are doubtful; see the notes after them.", "structure": {"cell": {"a": 13.27, "b": 5.95, "c": 5.945}, "sites": [["La", "8d", 0.1612, 0, 0], ["O", "8e", 0.25, 0.2442, 0.25], ["S", "8f", 0, 0.1247, 0.625]], "relaxed_in": "r²SCAN", "starting_structure": "a calculated one from the Materials Project"}, "values": {"formation_energy_with_its_atom_put_in_its_element_eV": 8.89, "the_same_with_no_atom_moved_eV": 11.34, "element_as": "double hcp La (space group P6_3/mmc)", "change_of_net_moment_muB": null}, "ground_state": {"method": "r²SCAN", "program": "dft", "energy_above_hull_meV_per_atom": 0, "magnetic_order": "none"}, "notes_on_the_results": {"notes": ["Relaxing moves the nearest atoms: 4 O by 0.33 Å outwards on average.", "It has no moment in this cell, where both spins share an odd number of electrons equally, though a lone vacancy would have at least one unpaired. The crystal's gap in r²SCAN is 1.83 eV, and the vacancy leaves 3.0 holes in the valence band or near it. Electrons or holes crowd the band of so small a cell, and an estimate of that, 1.09 eV, has been taken off the energy. Even so, the vacancy's energy can lie 0.5 eV from a lone one's.", "Many real oxides, nitrides and halides trap a hole on one or two anions beside a cation's vacancy, and a functional without exact exchange tends to spread it. So such a vacancy's empty levels may lie much deeper in the gap, and nothing here shows that it is a shallow acceptor.", "A learned potential (PET-OMat) gave DFT its first guess, and found no other low minimum by pushing the atoms around this vacancy. From the undistorted crystal, DFT reached the same energy. Four further starting structures for DFT had a new bond between two of the vacancy's anions, or one anion moved into the empty site. Those gave no clearly lower form. Also relaxed: the same site from a starting structure with bonded anions, 3.51 eV higher (its largest move is O's 1.33 Å and its shortest new contact is O–O at 1.48 Å); the same site from a starting structure with bonded anions, 3.60 eV higher (its largest move is O's 1.43 Å and its shortest new contact is O–O at 1.47 Å).", "The remaining notes are on the crystal's structure and ground state.", "The crystal's relaxation began in space group Pbcm with 24 atoms in the primitive cell, and ended within 0.03 Å of the higher symmetry of space group Cmce."]}, "run_times": {"this_property": ["The learned potential PET-OMat, relaxations of a supercell with a vacancy (71 atoms, 1 defect position): 33 s on 16 vCPUs (AMD EPYC).", "r²SCAN relaxation in a fixed cell, 9 runs (8 k-points): from 22 s (71 atoms, 6 steps) to 1.8 min (71 atoms, spin-polarised, 2 steps) on 16 vCPUs, summing to 9.6 min.", "r²SCAN single point, 15 runs (71 atoms, spin-polarised): from 27 s (8 k-points) to 3.1 min (16 k-points) on 16 vCPUs, summing to 19 min.", "r²SCAN single point, 2 runs (12 atoms): 13 s (48 k-points) and 19 s (96 k-points) on 4 vCPUs (Intel Xeon).", "Together these used 7.8 vCPU-hours.", "Its runs, timed or not, include those on the perfect crystal, but not any shared ones behind its element's energy."]}}